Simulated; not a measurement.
{"property": "binding energies and charge levels of a defect pair", "host": "In₀.₅Ga₀.₅As, with In and Ga in alternate (001) planes (the real alloy is mostly random)", "formula": "InGaAs2", "space_group": "P-4m2", "defect": "S on a site of As next to Sn on a site of In", "symbol": "S_As–Sn_In", "method": "The defects' values and the gaps are calculated by DFT, and not measured. The main ones are the hybrid HSE06's, with r²SCAN's beside them where those were obtained. The program is the DFT code, a plane-wave PAW code, at 420 eV, with one mean-value k-point in each supercell. In every functional the cell is held at r²SCAN's lattice, and the host's sites and the distances between them are r²SCAN's. At each charge r²SCAN relaxed many starts in the small cell (sites, bonds made or broken, spins and random moves), and the best of those in the main cell. HSE06 then relaxed the best few at the charges that might be stable, with further starts where a carrier might settle on one atom. In the main cell the lowest states' energies add r²SCAN's change from that k-point to a 2×2×2 mesh. Charged cells have Kumagai and Oba's correction (Phys. Rev. B 89, 195205), by our own code, with the static permittivity. Band edges are the perfect crystal's in the same functional, a hybrid's from a coarse mesh plus r²SCAN's change to a fine one, and they aren't shifted to the measured gap. As a check of the size, r²SCAN's lowest structures were relaxed again in the large cell. There is no spin–orbit coupling, dispersion term or vibrational energy. Each run's spin is collinear and fixed. Open shells with no net spin were tried only on dangling bonds in a covalent crystal, or where some moments had turned over by themselves. Holes on separate anions were mostly tried only with parallel spins, so their net spin is undecided.", "known_error": "Against 60 measured levels of pairs, most of them in Si and none a deep one in an oxide, this method's HSE06 missed by 0.09 eV on average and by at most 0.42, so close levels or spins may be in the wrong order, and 14 of the 60 came out metastable or at or beyond a band's edge. Against 18 measured binding energies HSE06 missed by 0.21 eV on average and by at most 0.74, nearly always binding too strongly. Other functionals' values weren't checked against measurements. Levels in wide-gap oxides and nitrides are probably less sure, since they move with the share of exact exchange. The large cell moved about 95% of r²SCAN's levels and bindings by 0.09 eV or less, though it tends to move a layered host's further. Searching 61 defects again, with three times the random moves, found a lower state in HSE06 for 5 of them, by 0.2 to 0.5 eV, and at 7 of 183 stable charges.", "definitions": "The two parts are nearest neighbours of their kinds of site, and an interstitial lies beside its partner or on an atom beside it. A binding energy is the separate parts' energy less the pair's, so it's positive where they attract. At a fixed charge the parts share it in the cheapest way that their counted states allow, which may leave a hole (h⁺) or an electron (e⁻) to the crystal. At a given Fermi level each has its own stable charge, and electrons come and go at that level. A neutral defect is the lowest of its neutral state and its charged ones with their carriers given to the crystal, at the band's edge or self-trapped. Each charge has the lowest sites, shape and spin that were found for it, so a level may join states on unlike sites. Levels are thermodynamic. Stable charges, structures and unlabelled values are HSE06's. A level at or just beyond an edge is of a localised state, and may lie inside the real gap, above all where HSE06's is too narrow. Another functional's values are for the same charges, from its own valence band, and may lie outside its own gap. They're left out where no such state was obtained in it, or its lowest isn't counted. A state isn't counted if a carrier has over 30% of its weight spread on the far half of the atoms, so shallow, hydrogen-like levels are missing, and such a donor or acceptor shows as charged across the gap. Nor is one in which the host breaks down at an extreme charge, by joining its anions with more holes than the parts bring or by further atoms leaving their sites, though most that have a milder charge's shape do count, as do most pairs with v_O at +2. Such states weren't searched in full. A state's energy is its cell's less the perfect cell's, with its electrons exchanged at the valence band's top and no reservoir for its atoms. Its nearest atoms are in Å from its middle. An atom's moment is the spin in its share of the cell, which can be a neighbour's dangling bond's. A small v is a vacancy.", "notes_with_values_in_HSE06_unless_they_name_another_method": [], "band_gap_eV": {"HSE06": 0.63, "r2SCAN": 0.29}, "binding_energies": {"at_fixed_charge": [{"reaction": "S_As(+1) + Sn_In(+1) → S_As–Sn_In(+2)", "binding_eV": {"HSE06": -0.57, "r2SCAN": -0.55, "r2SCAN_in_the_large_cell": -0.55}}], "by_fermi_level_in_HSE06": [{"fermi_level": "the valence band's top", "reaction": "S_As(+1) + Sn_In(+1) → S_As–Sn_In(+2)", "binding_eV": {"HSE06": -0.57}}, {"fermi_level": "mid-gap", "reaction": "S_As(+1) + Sn_In(+1) → S_As–Sn_In(+2)", "binding_eV": {"HSE06": -0.57}}, {"fermi_level": "the conduction band's bottom", "reaction": "S_As(+1) + Sn_In(+1) → S_As–Sn_In(+2)", "binding_eV": {"HSE06": -0.57}}], "between_neutral_defects_in_HSE06": {"binding_eV": {"HSE06": -0.57}, "with_their_carriers_in_the_crystal": ["S_As–Sn_In(+2)", "S_As(+1)", "Sn_In(+1)"]}, "further_apart_in_r2SCAN": {"charge": 2, "about": "Some pairings beyond nearest neighbours, on the nearest pair's kinds of site, each relaxed once at its spin, with no search. A negative energy means that it's bound more strongly.", "pairings": [{"sites_apart_Å": 4.8, "energy_above_the_nearest_pair_eV": {"r2SCAN": -0.35}}, {"sites_apart_Å": 4.91, "energy_above_the_nearest_pair_eV": {"r2SCAN": -0.36}}]}}, "stable_charges_in_HSE06": [2], "charge_transition_levels": [], "parts_alone": {"S_As": {"stable_charges_in_HSE06": [1], "charge_transition_levels": []}, "Sn_In": {"stable_charges_in_HSE06": [1], "charge_transition_levels": []}}, "states": [{"method": "HSE06, with r²SCAN's change to the finer mesh in its energy", "charge": 2, "stable_for_fermi_levels_eV": [0.0, 0.63], "net_spin_μB": 0, "structure": "One S lies on a 4-fold site of As, with 1 Sn at 2.58 Å, 2 Ga at 2.60 to 2.62 Å and 1 In at 2.68 Å. One Sn lies on a 4-fold site of In, with 1 S at 2.58 Å and 3 As at 2.61 Å. Those two atoms are 2.58 Å apart.", "energy_eV": {"HSE06": 3527.718}, "of_which_Kumagai_Oba_correction_eV": 0.307, "nearest_atoms": ["S 0.00 1.02 0.78", "Sn 0.00 -1.02 -0.78", "Ga -2.16 1.06 2.24", "As 0.00 -3.07 0.84", "As -2.09 -0.99 -2.34", "As 2.09 -0.99 -2.34", "Ga 2.17 1.07 2.25", "In 0.00 3.19 -0.80"]}, {"method": "HSE06, with r²SCAN's change to the finer mesh in its energy", "charge": 1, "stable_for_fermi_levels_eV": null, "net_spin_μB": 1, "structure": "One S lies on a 4-fold site of As, with 2 Ga at 2.45 Å, 1 In at 2.62 Å and 1 Sn at 2.84 Å. One Sn lies on a 4-fold site of In, with 3 As at 2.64 to 2.66 Å and 1 S at 2.84 Å. Those two atoms are 2.84 Å apart. Its largest moments, in μB, are 0.29 on Sn, 0.16 on S, 0.10 on As and 0.10 on As.", "energy_eV": {"HSE06": 3528.517}, "of_which_Kumagai_Oba_correction_eV": 0.073}, {"method": "HSE06, with r²SCAN's change to the finer mesh in its energy", "charge": 0, "stable_for_fermi_levels_eV": null, "net_spin_μB": 0, "structure": "One S lies 0.72 Å from a 4-fold site of As, with 2 Ga at 2.37 Å and 1 In at 2.58 Å. One Sn lies 0.40 Å from a 4-fold site of In, with 3 As at 2.67 to 2.77 Å and 1 S at 3.09 Å. Those two atoms are 3.09 Å apart.", "energy_eV": {"HSE06": 3529.283}, "of_which_Kumagai_Oba_correction_eV": 0}], "search": {"charges_tried": [-2, -1, 0, 1, 2, 3, 4], "r2SCAN_relaxations_in_the_small_cell": 331, "r2SCAN_relaxations_in_the_main_cell": 32, "HSE06_relaxations": 9}, "host_crystal": {"lattice": "relaxed in r²SCAN", "primitive_cell_Å": ["4.1527 0.0000 0.0000", "0.0000 4.1527 0.0000", "0.0000 0.0000 5.9236"], "atoms_Å": ["In 0.0000 0.0000 0.0000", "Ga 2.0764 2.0764 2.9618", "As 0.0000 2.0764 1.5987", "As 2.0764 0.0000 4.3249"], "static_permittivity_in_r2SCAN_xx_yy_zz": [13.7, 13.7, 13.3], "supercells": {"small": {"atoms": 64, "nearest_image_Å": 11.7}, "main": {"atoms": 216, "nearest_image_Å": 17.6, "matrix": [[3, -3, 0], [3, 3, 0], [0, 0, 3]], "k_point": [0.23, -0.23, -0.25]}, "large": {"atoms": 408, "nearest_image_Å": 24.2}}}, "run_times": ["search of many r²SCAN relaxations, four at a time, in the small cell, 11 runs (64 atoms): 920 to 3,439 s each on 16 vCPUs (AMD EPYC).", "r²SCAN relaxation, in the main cell, 35 runs: 7 to 28 s each on one H100.", "HSE06 band edges, in the primitive cell (4 atoms): 13 s on 32 vCPUs (AMD EPYC).", "r²SCAN band edges, in the primitive cell, 2 runs (4 atoms): 5 to 14 s each on 32 vCPUs (AMD EPYC).", "HSE06 relaxation, in the main cell, 10 runs: 19 to 53 s each on one H100.", "r²SCAN single point, in the main cell on 2×2×2 k-points, 14 runs: 11 to 22 s each on one H100.", "r²SCAN single point, in the main cell, 3 runs: 5 to 9 s each on one H100.", "r²SCAN relaxation, in the large cell, 4 runs: 15 to 34 s each on one H100."]}